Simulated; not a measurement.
{"formula": "Fe2Al", "space_group": "I4/mmm", "property": "relaxed structure and formation energy", "method": {"name": "r²SCAN", "program": "dft", "known_error": "On magnetic metals in our tests, it missed measured formation enthalpies by 0.08 eV per atom and volumes by 2% on average. Its competing phases and elements may have used one too. Put on one zero, their energies agreed within 0.13 meV per atom in nine of ten, but about one magnetic run in fifty ended in another state."}, "notes": ["A learned potential took the relaxation's first steps, and DFT finished it. No distortion of lower symmetry was looked for, except any that an order of spins or orbitals brings, so the crystal may be unstable against one.", "The hull is built from a list of measured and predicted phases of these elements, in the same method. Most of those were relaxed by a learned potential and then loosely by DFT, which in a few left the potential's cell as it was.", "In our tests the cohesive energies of 22 transition metals missed by 0.4 eV per atom on average, and a compound carries its elements' errors in proportion.", "The states at the Fermi level are averaged over about 0.1 eV.", "The formation energy is relative to ferromagnetic bcc Fe and fcc Al.", "r²SCAN puts the magnetic metals Cr, Fe and Co too low in energy beside many of their compounds, so one that has been made can seem unstable, most of all where that element is among its competing phases. In our tests, the formation energies of CoSb, Co₂P, Zr₂Co, HfCo₂, FeGe, FeSi and Cr₃Si lay about 0.1 to 0.2 eV per atom above measured ones, but those of Pt's alloys with Cr or Fe (CrPt₃, FePt, FePt₃ and Fe₃Pt) lay about as far below.", "r²SCAN can give a metal moments that are too large, or that the real one lacks, and can choose the wrong order."], "values": {"formation_energy_eV_per_atom": -0.2, "energy_above_hull_meV_per_atom": 27, "cohesive_energy_eV_per_atom": 4.51, "band_gap_eV": 0.0, "states_at_fermi_level_per_eV_per_atom": 0.41, "unenhanced_sommerfeld_coefficient_mJ_per_K2_per_mol_of_atoms": 0.96, "density_g_per_cm3": 6.19, "volume_Å3_per_atom": 12.4, "magnetic_order": "ferromagnetic", "kind_of_order_is_decided_in_this_method": true, "net_moment_μB_per_formula_unit": 4.9, "dimensions_of_bonding": 3, "is_polar": false, "nearest_neighbours_Å": {"Fe–Fe": 2.46, "Fe–Al": 2.57}, "neighbours": {"Fe": "5 Fe (4 at 2.46 and 1 at 2.85 Å) and 5 Al (4 at 2.57 and 1 at 2.66 Å)", "Al": "10 Fe (8 at 2.57 and 2 at 2.66 Å) and 4 Al at 3.02 Å"}, "lowest_mixture_of_other_formulas": [{"formula": "Fe3Al", "space_group": "R-3m", "share_of_atoms": 0.741, "formation_energy_eV_per_atom": -0.188, "structure_is_from": "our own calculations"}, {"formula": "Fe3Al4", "space_group": "C2/m", "share_of_atoms": 0.259, "formation_energy_eV_per_atom": -0.251, "structure_is_by_analogy": true}], "energy_above_that_mixture_meV_per_atom": 4}, "structure": {"cell": {"a": 3.019, "c": 8.164}, "sites": [["Fe", "4e", 0, 0, 0.3253], ["Al", "2a", 0, 0, 0]], "relaxed_in": "r²SCAN", "before_relaxation": {"source": "a calculated one from the Alexandria database", "space_group": "I4/mmm", "cell": {"a": 2.958, "c": 8.348}, "sites": [["Fe", "4e", 0, 0, 0.3241], ["Al", "2a", 0, 0, 0]]}}, "notes_on_the_results": {"notes": ["The crystal lies 27 meV per atom above another structure of this formula, one from Alexandria in space group P-3m1. That structure has a formation energy of −0.227 eV per atom and 12.3 Å³ per atom, and is listed with 3 atoms in its primitive cell. On its own mesh of k-points, that structure's gap is zero in r²SCAN."]}, "run_times": {"relaxation_and_ground_state": ["The learned potential PET-OMat, first guess at the structure, which DFT may not use (3 atoms): 8 s on 4 vCPUs (Intel Xeon).", "r²SCAN single point, 13 runs: from 6 s (3 atoms, 1,200 k-points, light settings) to 16 s (12 atoms, 400 k-points, spin-polarised, light settings) on 4 vCPUs (AMD EPYC), summing to 2.2 min.", "r²SCAN single point (12 atoms, 432 k-points, spin-polarised, light settings): 8 s on 16 vCPUs (AMD EPYC).", "r²SCAN relaxation, 2 runs (spin-polarised): 15 s (3 atoms, 972 k-points, 7 steps) and 15 s (6 atoms, 486 k-points, 8 steps) on 4 vCPUs (AMD EPYC).", "r²SCAN relaxation, 4 runs (spin-polarised): from 8 s (6 atoms, 525 k-points, 6 steps) to 17 s (12 atoms, 288 k-points, 7 steps) on 16 vCPUs (AMD EPYC), summing to 52 s.", "r²SCAN single point, 2 runs (spin-polarised, light settings): 20 s (3 atoms, 1,200 k-points) and 56 s (6 atoms, 588 k-points) on 4 vCPUs (AMD EPYC).", "r²SCAN single point with band energies (3 atoms, 6,561 k-points, bands at 460 k-points, spin-polarised): 12 s on 16 vCPUs (AMD EPYC).", "Together these used 36 vCPU-minutes."]}}